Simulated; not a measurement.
{"formula": "CaPd3F9", "space_group": "Cc", "property": "magnetic ground state among collinear orders", "method": {"name": "r²SCAN", "program": "dft", "known_error": "On insulators without a U in our tests, it told rightly whether a magnet has a net moment or is an antiferromagnet in 124 of 135, missed measured ordered moments by 0.4 μB on average, and gave an order to 9 of 22 that really have none. Its competing phases and elements may have used any of our builds. Put on one zero, their energies agreed within 0.13 meV per atom in nine of ten, but about one magnetic run in fifty ended in another state."}, "notes": ["The moments are spins alone, and a site's is that within a sphere whose radius is about 0.4 of its atom's shortest bond.", "A label such as Pd1 counts that element's sites, in the structure's order."], "caution": "Some of these results are doubtful; see the notes after them.", "values": {"magnetic_order": "antiferromagnetic", "kind_of_order_is_decided_in_this_method": true, "net_moment_μB_per_formula_unit": 0.0, "site_moments_μB": {"Pd1": [1.23, -1.23], "Pd3": [0.62, -0.62], "F1": [0.03, -0.03], "F2": [0.1, -0.1], "F3": [0.04, -0.04], "F4": [0.05, -0.05], "F6": [0.08, -0.08], "F8": [0.04, -0.04]}, "list_of_orders": [{"order": "the ground state's order (spins opposed in all of the Pd1–Pd3 pairs at 3.81 Å, all at 4.01 Å, none at 4.20 Å and none at 5.64 Å)", "energy_meV_per_magnetic_atom": -34}, {"order": "spins opposed in all of the Pd1–Pd3 pairs at 3.81 Å, all at 4.01 Å, none at 4.20 Å and all at 5.64 Å", "energy_meV_per_magnetic_atom": -30}, {"order": "spins opposed in none of the Pd1–Pd3 pairs at 3.81 Å, all at 4.01 Å, half at 4.20 Å and none at 5.64 Å", "energy_meV_per_magnetic_atom": -28}, {"order": "spins opposed in all of the Pd1–Pd3 pairs at 3.81 Å, all at 4.01 Å, all at 4.20 Å and all at 5.64 Å", "energy_meV_per_magnetic_atom": -18.8}, {"order": "parallel spins", "energy_meV_per_magnetic_atom": 0}]}, "structure": {"cell": {"a": 16.417, "b": 4.981, "c": 11.683, "beta": 128.84}, "sites": [["Ca", "4a", 0, 0.1899, 0], ["Pd", "4a", 0.1072, 0.2924, 0.4019], ["Pd", "4a", 0.2497, 0.0762, 0.2641], ["Pd", "4a", 0.3819, 0.2529, 0.1188], ["F", "4a", 0.018, 0.4317, 0.7207], ["F", "4a", 0.08, 0.4317, 0.5409], ["F", "4a", 0.1229, 0.094, 0.2497], ["F", "4a", 0.158, 0.05, 0.0494], ["F", "4a", 0.2498, 0.4564, 0.0197], ["F", "4a", 0.3409, 0.1093, 0.4777], ["F", "4a", 0.3758, 0.0866, 0.2737], ["F", "4a", 0.3915, 0.3848, 0.9704], ["F", "4a", 0.4708, 0.4536, 0.7975]], "relaxed_in": "r²SCAN", "starting_structure": "a calculated one from the Alexandria database"}, "ground_state": {"method": "r²SCAN", "program": "dft", "energy_above_hull_meV_per_atom": 98}, "notes_on_the_results": {"notes": ["By their coarse meshes of k-points, the list's energies can be several meV off.", "The crystal's relaxation moved far from the starting structure.", "Spins are opposed in all of the Pd1–Pd3 pairs at 3.81 Å and in all at 4.06 Å. The spins form (001) layers 2.0 to 2.6 Å apart, two up and two down. The pairs that F bridges at over 140° are Pd–F–Pd at 4.19 Å (175°), all parallel.", "This is the lowest state found from 13 collinear starts. The list's distances and energies, per magnetic atom, are from rougher runs with fewer k-points, on the structure relaxed from parallel spins. With the two compared states relaxed and with the full k-points, this state lies 42 meV per magnetic atom below parallel spins. The list leaves out further states, from −16.1 up. The atoms that count as magnetic here are 2/3 of the Pd.", "Without a U, the gap in r²SCAN of a compound with moments on an open d shell can be several times too narrow."]}}